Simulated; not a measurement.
{"material": "amorphous SiO₂/largely crystalline HfO₂ with an oxide layer of 75% Sn and 25% Mo", "family": "dipole layers between amorphous silica and largely crystalline hafnia", "design": {"dopant": "Sn", "codopant": "Mo", "share": 25}, "added_cations_1e14_per_cm2": {"Mo": 1.81, "Sn": 5.44}, "method": "Learned potentials made this structure. NEP89 quenched the two films, and PET-MAD relaxed them, and then, with every mass set to 25 u, melted the middle of the stack at 5000 K, held it at 3200 K for 4.5 ps, cooled it to 1400 K in 9 ps and then to 100 K, and relaxed it. r²SCAN at 500 eV (PAW, Γ point, dipole correction) then relaxed it for up to 12 steps, towards 0.12 eV/Å. Atoms tagged 0 stayed where the potentials put them, and those tagged 2 moved as one body. The undoped stacks' and crystalline oxides' values were calculated beforehand in the DFT code, with the same PAW files. A threshold shift is the vacuum step of a blank, which is the same stack with a layer of HfO₂, less this stack's.", "check_against_measurements": "This method missed its check: for six elements, differences between mean shifts were 0.32 V off, where 0.25 was allowed and predicting no change gives 0.44. That supports a large change's direction, and not its size. The other quantities are unchecked. No measured shift was compared for Mo. No measured shift was compared for Sn.", "limits": "There is no silicon channel, gate metal or fixed charge, and the layer was put at the interface by hand. The potentials have no explicit long-range electrostatics. PET-MAD's energies favour large dipoles more than r²SCAN's do, so it probably exaggerates differences between layers. The slab's free faces can set its gap. The melt's height is fixed by an assumed volume for each oxide, which the added thickness mostly repeats.", "note": "This is one small glass. Its step scatters from glass to glass by 0.6 to 1.2 V, depending on the layer, so only the mean of many is a prediction. A state's shares are as the DFT code divides it among the atoms, and another division would give other shares.", "zero_of_the_shifts": "The blank only adds HfO₂ to HfO₂, which should shift nothing, yet its vacuum step lies 0.26 ± 0.05 V from that of the stack with no layer, for an unknown cause. So the zero of these shifts is unsure by about that much, and those from the blank were mostly more negative than the measured ones. This layer's mean shift is negative from the blank and positive from the stack with no layer, so the calculation doesn't show which way it moves a threshold.", "threshold_shift_of_all_cells_V": {"mean": -0.128, "standard_error": 0.074, "cells": 120, "mean_from_the_stack_with_no_layer": 0.146}, "left_out_of_the_mean_because": "the gap was under 0.2 eV", "r2SCAN": {"vacuum_step_hafnia_less_silica_eV": -2.903, "slab_gap_eV": 0.039, "highest_filled_state_shares": {"Si": 0.05, "O": 0.93, "Hf": 0.0, "Sn": 0.0, "Mo": 0.01}, "lowest_empty_state_shares": {"Si": 0.02, "O": 0.4, "Hf": 0.0, "Sn": 0.05, "Mo": 0.53}, "threshold_shift_V": 1.484, "largest_force_left_eV_per_angstrom": 0.075, "dopants": {"Mo": {"effective_coordination_number": 3.76, "oxygen_bond_angstrom": 1.771, "share_of_its_oxygens_on_Si": 0.25, "share_of_its_oxygens_on_Hf": 0.25}, "Sn": {"effective_coordination_number": 4.57, "oxygen_bond_angstrom": 1.998, "share_of_its_oxygens_on_Si": 0.33, "share_of_its_oxygens_on_Hf": 0.58}}, "Si_O_Si_bridges": 39, "oxygens_on_one_Si": 18, "O_O_bonds": 0}, "structure_from_the_learned_potentials": {"cell_angstrom": [10.5, 10.5, 30.0], "elements": "Si O O Si Si Si Si O O Si Si O Si O O O O O O Si O O Si O O O O Si O Si O Si O O O O O O Si O O O Si O Si O Si Si O Si O Si Si O O Si O O O O O O O Si O Si O O O O O O O O O Hf Hf Hf O O O Hf O Hf O Hf O Hf Hf Hf O O O Hf O O Hf Hf O O Hf Hf O O O Hf O O Hf O O Hf O O O O O Hf Hf O O Hf O O Hf O O Hf Hf O O O O O O O O O O O Hf O O O Sn O O O O Mo O O O O O Sn O O O O Sn O O Sn O Sn Sn Mo O O", "tags": "00011000001101010111011001100101111101110100111110001101111001001010101012121222221222212211211211212121112211121121212211221222211121121121112211111111111111111111111111", "positions_angstrom": [[0.76, 0.581, 6.148], [4.452, 4.374, 8.314], [8.65, 3.185, 7.038], [9.084, 2.536, 17.133], [9.136, 3.686, 10.62], [4.683, 7.5, 6.848], [5.706, 1.906, 6.241], [0.191, 9.733, 6.855], [2.17, 0.05, 5.496], [8.631, 1.666, 6.448], [6.107, 8.535, 10.219], [2.002, 8.309, 10.244], [9.533, 9.768, 7.998], [6.232, 4.154, 14.747], [4.379, 6.017, 6.235], [9.929, 2.327, 11.011], [1.183, 1.844, 7.074], [0.35, 4.394, 14.283], [7.526, 3.405, 10.486], [10.467, 1.087, 11.898], [5.341, 3.475, 5.976], [5.731, 9.967, 9.431], [6.901, 0.703, 16.432], [3.704, 10.429, 7.751], [3.813, 7.754, 8.204], [3.829, 1.273, 10.0], [9.556, 4.723, 11.832], [9.352, 4.511, 7.641], [2.787, 3.875, 6.338], [7.474, 3.064, 14.902], [4.206, 8.718, 5.858], [6.716, 6.27, 17.901], [10.312, 9.683, 9.421], [1.539, 4.753, 17.098], [7.089, 1.506, 15.017], [7.177, 8.893, 11.443], [7.197, 1.58, 5.698], [0.035, 7.36, 15.62], [3.274, 4.367, 9.437], [4.662, 7.841, 10.615], [8.646, 0.603, 7.691], [8.092, 1.297, 17.411], [1.56, 3.396, 7.285], [2.054, 3.38, 8.83], [3.311, 7.465, 9.735], [9.673, 3.036, 18.554], [9.518, 4.544, 13.423], [2.968, 0.847, 11.372], [0.076, 6.967, 9.112], [7.62, 7.162, 7.996], [9.89, 1.242, 5.455], [4.726, 0.668, 8.781], [8.693, 9.003, 12.12], [3.152, 1.977, 12.576], [8.622, 8.436, 7.994], [0.329, 8.215, 10.042], [6.929, 7.284, 9.484], [4.035, 3.834, 10.776], [3.364, 3.897, 15.448], [9.582, 4.357, 9.237], [0.354, 4.46, 7.006], [9.89, 8.128, 11.438], [4.675, 0.869, 5.521], [4.265, 4.461, 6.69], [1.375, 0.607, 11.204], [3.661, 10.243, 6.126], [2.874, 5.885, 9.803], [8.454, 5.859, 7.412], [8.192, 3.589, 16.28], [5.608, 1.663, 7.858], [4.495, 10.45, 15.138], [6.298, 7.531, 7.11], [2.429, 8.691, 19.982], [6.558, 1.671, 24.542], [7.529, 8.563, 21.054], [5.12, 1.67, 23.017], [3.577, 0.201, 16.897], [10.376, 5.166, 23.012], [6.233, 10.419, 22.73], [9.003, 5.164, 24.481], [3.707, 6.926, 22.537], [10.37, 1.67, 23.014], [4.21, 3.181, 18.796], [5.118, 8.672, 23.022], [3.705, 10.423, 22.534], [7.706, 10.419, 24.115], [8.965, 3.41, 22.529], [1.123, 8.938, 18.526], [7.708, 6.918, 24.115], [7.709, 3.415, 24.113], [7.791, 5.848, 19.092], [3.873, 10.143, 12.041], [3.747, 8.675, 24.494], [3.679, 5.361, 16.759], [1.508, 3.52, 19.477], [8.958, 6.92, 22.53], [3.448, 10.446, 20.426], [8.894, 10.19, 20.417], [1.306, 8.67, 24.542], [2.338, 5.466, 20.69], [2.456, 6.92, 24.119], [5.774, 1.947, 19.104], [6.242, 3.418, 22.721], [10.384, 2.177, 16.214], [0.301, 1.496, 13.472], [8.818, 3.559, 20.39], [0.992, 3.418, 22.722], [6.564, 5.166, 24.542], [8.57, 8.397, 15.69], [10.364, 0.01, 18.952], [8.531, 5.84, 13.965], [2.458, 3.418, 24.116], [1.61, 9.349, 14.246], [7.568, 6.932, 16.672], [0.985, 6.92, 22.729], [2.246, 1.586, 20.9], [0.983, 10.421, 22.728], [8.92, 7.166, 20.244], [2.454, 10.421, 24.118], [8.999, 8.67, 24.485], [7.062, 3.26, 19.754], [3.905, 6.814, 20.31], [3.749, 1.67, 24.491], [3.714, 3.416, 22.533], [3.327, 3.545, 20.521], [6.234, 6.921, 22.731], [1.312, 5.167, 24.542], [10.37, 8.671, 23.014], [5.125, 5.167, 23.018], [5.617, 5.269, 17.241], [8.364, 8.684, 18.855], [10.209, 8.673, 20.898], [8.955, 10.421, 22.528], [9.933, 5.242, 20.664], [2.322, 9.119, 16.949], [6.559, 8.669, 24.545], [0.149, 7.127, 18.77], [7.04, 9.629, 16.333], [1.306, 1.673, 24.543], [4.803, 1.643, 20.863], [6.368, 9.046, 19.46], [9.802, 1.738, 20.826], [3.752, 5.169, 24.487], [8.999, 1.665, 24.488], [0.582, 0.383, 15.066], [6.155, 5.252, 12.213], [5.661, 7.289, 18.756], [6.012, 2.022, 12.717], [4.84, 5.144, 20.876], [1.579, 7.587, 14.75], [4.842, 8.701, 20.881], [1.434, 6.787, 13.289], [4.718, 10.288, 18.798], [2.2, 1.38, 15.82], [8.468, 3.297, 13.665], [1.187, 5.449, 19.009], [2.336, 0.574, 18.587], [3.044, 6.334, 18.473], [5.824, 7.04, 14.31], [5.55, 1.335, 17.101], [0.862, 1.683, 19.425], [3.061, 6.824, 15.549], [8.502, 8.644, 13.725], [1.479, 3.398, 15.58], [9.872, 9.851, 16.176], [4.568, 0.866, 13.45], [5.803, 3.387, 11.348], [6.69, 5.691, 13.834], [9.242, 0.037, 12.022], [7.134, 0.454, 19.794]]}, "structure_after_r2SCAN": {"cell_angstrom": [10.5, 10.5, 30.0], "elements": "Si O O Si Si Si Si O O Si Si O Si O O O O O O Si O O Si O O O O Si O Si O Si O O O O O O Si O O O Si O Si O Si Si O Si O Si Si O O Si O O O O O O O Si O Si O O O O O O O O O Hf Hf Hf O O O Hf O Hf O Hf O Hf Hf Hf O O O Hf O O Hf Hf O O Hf Hf O O O Hf O O Hf O O Hf O O O O O Hf Hf O O Hf O O Hf O O Hf Hf O O O O O O O O O O O Hf O O O Sn O O O O Mo O O O O O Sn O O O O Sn O O Sn O Sn Sn Mo O O", "tags": "00011000001101010111011001100101111101110100111110001101111001001010101012121222221222212211211211212121112211121121212211221222211121121121112211111111111111111111111111", "positions_angstrom": [[0.76, 0.581, 6.148], [4.452, 4.374, 8.314], [8.65, 3.185, 7.038], [9.05, 2.82, 16.878], [9.128, 3.764, 10.613], [4.683, 7.5, 6.848], [5.706, 1.906, 6.241], [0.191, 9.733, 6.855], [2.17, 0.05, 5.496], [8.631, 1.666, 6.448], [6.093, 8.539, 10.226], [2.005, 8.352, 10.251], [9.533, 9.768, 7.998], [6.169, 4.411, 14.548], [4.379, 6.017, 6.235], [9.96, 2.448, 11.022], [1.183, 1.844, 7.074], [0.277, 4.545, 14.152], [7.533, 3.441, 10.458], [10.405, 1.135, 11.82], [5.341, 3.475, 5.976], [5.726, 9.98, 9.456], [6.891, 0.961, 16.261], [3.704, 10.429, 7.751], [3.813, 7.754, 8.204], [3.773, 1.286, 9.952], [9.55, 4.906, 11.708], [9.352, 4.511, 7.641], [2.787, 3.875, 6.338], [7.368, 3.276, 14.64], [4.206, 8.718, 5.858], [6.682, 6.484, 17.779], [10.3, 9.686, 9.422], [1.508, 4.945, 16.873], [7.063, 1.704, 14.824], [7.156, 8.867, 11.483], [7.197, 1.58, 5.698], [0.062, 7.48, 15.463], [3.244, 4.392, 9.417], [4.646, 7.854, 10.62], [8.646, 0.603, 7.691], [8.123, 1.546, 17.183], [1.56, 3.396, 7.285], [2.054, 3.38, 8.83], [3.29, 7.489, 9.728], [9.524, 3.463, 18.29], [9.459, 4.753, 13.285], [2.903, 0.875, 11.308], [0.03, 6.956, 9.192], [7.62, 7.162, 7.996], [9.89, 1.242, 5.455], [4.726, 0.668, 8.781], [8.683, 9.1, 12.092], [3.014, 2.016, 12.52], [8.622, 8.436, 7.994], [0.322, 8.215, 10.055], [6.919, 7.3, 9.486], [3.969, 3.843, 10.77], [3.349, 4.008, 15.302], [9.582, 4.357, 9.237], [0.354, 4.46, 7.006], [9.916, 8.229, 11.506], [4.675, 0.869, 5.521], [4.265, 4.461, 6.69], [1.311, 0.607, 11.173], [3.661, 10.243, 6.126], [2.855, 5.91, 9.781], [8.454, 5.859, 7.412], [8.156, 3.816, 15.988], [5.608, 1.663, 7.858], [4.554, 10.645, 15.015], [6.298, 7.531, 7.11], [2.253, 9.082, 19.662], [6.368, 2.116, 24.266], [7.377, 8.991, 20.759], [4.93, 2.115, 22.74], [3.542, 0.46, 16.681], [10.186, 5.61, 22.736], [6.042, 10.864, 22.453], [8.813, 5.609, 24.204], [3.517, 7.37, 22.261], [10.18, 2.115, 22.737], [4.009, 3.632, 18.463], [4.928, 9.116, 22.746], [3.515, 10.868, 22.258], [7.516, 10.864, 23.838], [8.775, 3.855, 22.253], [0.919, 9.377, 18.145], [7.518, 7.363, 23.838], [7.519, 3.86, 23.836], [7.749, 6.051, 18.986], [3.878, 10.23, 12.0], [3.557, 9.12, 24.218], [3.701, 5.413, 16.655], [1.306, 3.96, 19.306], [8.768, 7.365, 22.254], [3.244, 10.808, 20.14], [8.716, 10.644, 20.155], [1.116, 9.115, 24.265], [2.176, 5.908, 20.413], [2.266, 7.365, 23.843], [5.613, 2.363, 18.858], [6.051, 3.863, 22.445], [10.423, 2.364, 16.13], [0.159, 1.528, 13.418], [8.658, 4.086, 20.073], [0.802, 3.863, 22.445], [6.374, 5.611, 24.266], [8.609, 8.588, 15.698], [10.219, 0.426, 18.772], [8.513, 6.05, 13.822], [2.267, 3.863, 23.839], [1.617, 9.425, 14.067], [7.578, 7.121, 16.575], [0.795, 7.365, 22.452], [2.085, 1.988, 20.602], [0.793, 10.866, 22.452], [8.83, 7.587, 20.034], [2.263, 10.866, 23.842], [8.809, 9.115, 24.208], [6.894, 3.602, 19.567], [3.738, 7.234, 20.037], [3.558, 2.115, 24.214], [3.524, 3.861, 22.257], [3.154, 3.969, 20.249], [6.043, 7.366, 22.455], [1.122, 5.612, 24.265], [10.18, 9.116, 22.738], [4.935, 5.612, 22.741], [5.648, 5.434, 17.128], [8.27, 9.026, 18.585], [10.043, 9.11, 20.65], [8.765, 10.866, 22.251], [9.823, 5.711, 20.504], [2.329, 9.387, 16.741], [6.369, 9.114, 24.268], [0.032, 7.51, 18.494], [7.064, 9.88, 16.235], [1.116, 2.118, 24.267], [4.61, 2.087, 20.572], [6.238, 9.404, 19.153], [9.626, 2.194, 20.555], [3.562, 5.614, 24.21], [8.809, 2.11, 24.211], [0.64, 0.436, 14.937], [6.144, 5.512, 12.004], [5.641, 7.56, 18.557], [5.922, 2.328, 12.694], [4.664, 5.559, 20.61], [1.616, 7.658, 14.589], [4.688, 9.116, 20.598], [1.488, 6.816, 13.151], [4.548, 10.637, 18.546], [2.202, 1.56, 15.525], [8.393, 3.504, 13.434], [1.111, 5.856, 18.664], [2.138, 0.942, 18.28], [3.0, 6.625, 18.198], [5.809, 7.299, 14.189], [5.555, 1.651, 16.905], [0.69, 2.114, 19.153], [3.076, 6.911, 15.418], [8.561, 8.894, 13.756], [1.453, 3.552, 15.365], [10.093, 9.934, 16.282], [4.556, 1.045, 13.317], [5.8, 3.626, 11.244], [6.66, 5.965, 13.643], [9.128, 0.15, 11.871], [6.948, 0.823, 19.476]]}, "run_times": ["melt and quench of 2 cells with the learned potential PET-MAD, 64 runs (170 atoms): 3,435 to 5,877 s each on 4 vCPUs (AMD EPYC, Intel Xeon).", "r²SCAN relaxation, 128 runs (170 atoms): 149 to 1,060 s each on 16 vCPUs (AMD EPYC, Intel Xeon).", "HSE06 single point, 3 runs (170 atoms): 478 to 799 s each on 16 vCPUs (AMD EPYC, Intel Xeon)."]}